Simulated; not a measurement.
{"series": "Ions by the loss of NH3 from B(NH3)X, in the gas", "what_changes": "the ligand X", "about": "These values are gathered from the members' own records, and the series may have further members that aren't given here. A pair of members is compared in the methods that have both. The methods disagree on it if two put it in opposite orders, each by more than any stated margin, and it's otherwise too close to tell if one is within that margin. Signs are counted likewise. A percentage is null where the mean size is within the margin. Agreement between methods doesn't show that they're right.", "quantities": [{"quantity": "the threshold at 0 K of dissociative ionisation, in eV", "methods_and_checks": ["A threshold is the least energy that an electron has to bring for the parts at rest, with no barrier or resonance calculated, and a negative one means that the step gives out energy. Single points in PySCF, in a triple-zeta basis with diffuse functions (quadruple zeta for CCSD(T)), on ωB97X-D3(BJ) structures, with a shared spin–orbit shift and, unless the value is vertical, zero-point energy. A member may never have been made. Each ion has the lowest form that any start reached. Other isomers weren't searched for, and may lie lower. The check that follows covers only the members that are marked as within it. On 16 measured thresholds of dissociative ionisation (of halomethanes, three hydrides and three carbonyls), ωB97M-V is off by a mean of 0.25 eV (2.1%), which passes the limit of 3% that was set beforehand, as do its trends."], "members": [{"member": "e⁻ + BH(NH3) → BH⁺ + NH3 + 2 e⁻ (X = H)", "note": "The methods disagree on the spin of BH(NH3): the triplet is lower in PBE0-D3(BJ), by up to 0.04 eV. The relaxed BH(NH3) is taken as the singlet in every method. In the reference determinant of CCSD(T), BH(NH3) is a mixture of spins (⟨S²⟩ is 0.42, against 0.00 for a pure singlet), which makes CCSD(T) less sure.", "ωB97M-V": 10.41, "PBE0-D3(BJ)": 10.39, "r²SCAN-D4": 10.51, "B2GP-PLYP-D3(BJ)": 10.17, "CCSD(T)": 10.31}, {"member": "e⁻ + BMe(NH3) → BMe⁺ + NH3 + 2 e⁻ (X = Me)", "ωB97M-V": 9.1, "PBE0-D3(BJ)": 9.02, "r²SCAN-D4": 8.84, "B2GP-PLYP-D3(BJ)": 8.94, "CCSD(T)": 9.14}, {"member": "e⁻ + BF(NH3) → BF⁺ + NH3 + 2 e⁻ (X = F)", "note": "BF(NH3) has its NH3 only loosely held, 2.8 Å from B at the nearest, with no true bond.", "ωB97M-V": 11.13, "PBE0-D3(BJ)": 10.92, "r²SCAN-D4": 10.77, "B2GP-PLYP-D3(BJ)": 10.92, "CCSD(T)": 11.14}, {"member": "e⁻ + BCl(NH3) → BCl⁺ + NH3 + 2 e⁻ (X = Cl)", "ωB97M-V": 10.15, "PBE0-D3(BJ)": 10.08, "r²SCAN-D4": 9.9, "B2GP-PLYP-D3(BJ)": 9.96, "CCSD(T)": 10.15}], "agreement": {"margin": 0.05, "all methods": {"on_each_member's_sign": {"agree": 4, "disagree": 0}, "on_each_pair's_order": {"agree": 6, "disagree": 0}}, "PBE0-D3(BJ) against ωB97M-V": {"on_each_member's_sign": {"agree": 4, "disagree": 0}, "on_each_pair's_order": {"agree": 6, "disagree": 0}, "mean_difference": -0.095, "mean_absolute_difference_as_percent_of_the_mean_size": 0.9, "mean_absolute_difference_in_changes_between_members_as_percent_of_their_mean_size": 9.1}, "r²SCAN-D4 against ωB97M-V": {"on_each_member's_sign": {"agree": 4, "disagree": 0}, "on_each_pair's_order": {"agree": 6, "disagree": 0}, "mean_difference": -0.193, "mean_absolute_difference_as_percent_of_the_mean_size": 2.4, "mean_absolute_difference_in_changes_between_members_as_percent_of_their_mean_size": 21.9}, "B2GP-PLYP-D3(BJ) against ωB97M-V": {"on_each_member's_sign": {"agree": 4, "disagree": 0}, "on_each_pair's_order": {"agree": 6, "disagree": 0}, "mean_difference": -0.2, "mean_absolute_difference_as_percent_of_the_mean_size": 2.0, "mean_absolute_difference_in_changes_between_members_as_percent_of_their_mean_size": 4.1}, "CCSD(T) against ωB97M-V": {"on_each_member's_sign": {"agree": 4, "disagree": 0}, "on_each_pair's_order": {"agree": 6, "disagree": 0}, "mean_difference": -0.0125, "mean_absolute_difference_as_percent_of_the_mean_size": 0.4, "mean_absolute_difference_in_changes_between_members_as_percent_of_their_mean_size": 6.8}}}, {"quantity": "the threshold at 0 K of dissociative attachment, with the electron on what remains, in eV", "methods_and_checks": ["A threshold is the least energy that an electron has to bring for the parts at rest, with no barrier or resonance calculated, and a negative one means that the step gives out energy. Single points in PySCF, in a triple-zeta basis with diffuse functions (quadruple zeta for CCSD(T)), on ωB97X-D3(BJ) structures, with a shared spin–orbit shift and, unless the value is vertical, zero-point energy. A member may never have been made. Each ion has the lowest form that any start reached. Other isomers weren't searched for, and may lie lower. Thresholds of attachment aren't checked against measurements."], "members": [{"member": "e⁻ + BH(NH3) → BH⁻ + NH3 (X = H)", "note": "The methods disagree on the spin of BH(NH3): the triplet is lower in PBE0-D3(BJ), by up to 0.04 eV. The relaxed BH(NH3) is taken as the singlet in every method. In the reference determinant of CCSD(T), BH(NH3) is a mixture of spins (⟨S²⟩ is 0.42, against 0.00 for a pure singlet), which makes CCSD(T) less sure.", "ωB97M-V": 0.54, "PBE0-D3(BJ)": 0.47, "r²SCAN-D4": 0.62, "B2GP-PLYP-D3(BJ)": 0.51, "CCSD(T)": 0.42}, {"member": "e⁻ + BCl(NH3) → BCl⁻ + NH3 (X = Cl)", "ωB97M-V": 0.34, "PBE0-D3(BJ)": 0.26, "r²SCAN-D4": 0.15, "B2GP-PLYP-D3(BJ)": 0.29, "CCSD(T)": 0.28}], "agreement": {"margin": 0.05, "all methods": {"on_each_member's_sign": {"agree": 2, "disagree": 0}, "on_each_pair's_order": {"agree": 1, "disagree": 0}}, "PBE0-D3(BJ) against ωB97M-V": {"on_each_member's_sign": {"agree": 2, "disagree": 0}, "on_each_pair's_order": {"agree": 1, "disagree": 0}, "mean_difference": -0.075, "mean_absolute_difference_as_percent_of_the_mean_size": 17.0, "mean_absolute_difference_in_changes_between_members_as_percent_of_their_mean_size": 5.0}, "r²SCAN-D4 against ωB97M-V": {"on_each_member's_sign": {"agree": 2, "disagree": 0}, "on_each_pair's_order": {"agree": 1, "disagree": 0}, "mean_difference": -0.055, "mean_absolute_difference_as_percent_of_the_mean_size": 30.7, "mean_absolute_difference_in_changes_between_members_as_percent_of_their_mean_size": 135.0}, "B2GP-PLYP-D3(BJ) against ωB97M-V": {"on_each_member's_sign": {"agree": 2, "disagree": 0}, "on_each_pair's_order": {"agree": 1, "disagree": 0}, "mean_difference": -0.04, "mean_absolute_difference_as_percent_of_the_mean_size": 9.1, "mean_absolute_difference_in_changes_between_members_as_percent_of_their_mean_size": 10.0}, "CCSD(T) against ωB97M-V": {"on_each_member's_sign": {"agree": 2, "disagree": 0}, "on_each_pair's_order": {"agree": 1, "disagree": 0}, "mean_difference": -0.09, "mean_absolute_difference_as_percent_of_the_mean_size": 20.5, "mean_absolute_difference_in_changes_between_members_as_percent_of_their_mean_size": 30.0}}}]}